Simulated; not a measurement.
{"material": "amorphous SiO₂/largely crystalline HfO₂ with an oxide layer of 75% La and 25% Hg", "family": "dipole layers between amorphous silica and largely crystalline hafnia", "design": {"dopant": "La", "codopant": "Hg", "share": 25}, "added_cations_1e14_per_cm2": {"Hg": 1.81, "La": 5.44}, "method": "Learned potentials made this structure. NEP89 quenched the two films, and PET-MAD relaxed them, and then, with every mass set to 25 u, melted the middle of the stack at 5000 K, held it at 3200 K for 4.5 ps, cooled it to 1400 K in 9 ps and then to 100 K, and relaxed it. r²SCAN at 500 eV (PAW, Γ point, dipole correction) then relaxed it for up to 12 steps, towards 0.12 eV/Å. Atoms tagged 0 stayed where the potentials put them, and those tagged 2 moved as one body. The undoped stacks' and crystalline oxides' values were calculated beforehand in the DFT code, with the same PAW files. A threshold shift is the vacuum step of a blank, which is the same stack with a layer of HfO₂, less this stack's.", "check_against_measurements": "This method missed its check: for six elements, differences between mean shifts were 0.32 V off, where 0.25 was allowed and predicting no change gives 0.44. That supports a large change's direction, and not its size. The other quantities are unchecked. No measured shift was compared for Hg.", "limits": "There is no silicon channel, gate metal or fixed charge, and the layer was put at the interface by hand. The potentials have no explicit long-range electrostatics. PET-MAD's energies favour large dipoles more than r²SCAN's do, so it probably exaggerates differences between layers. The slab's free faces can set its gap. The melt's height is fixed by an assumed volume for each oxide, which the added thickness mostly repeats.", "note": "This is one small glass. Its step scatters from glass to glass by 0.6 to 1.2 V, depending on the layer, so only the mean of many is a prediction. A state's shares are as the DFT code divides it among the atoms, and another division would give other shares.", "zero_of_the_shifts": "The blank only adds HfO₂ to HfO₂, which should shift nothing, yet its vacuum step lies 0.26 ± 0.05 V from that of the stack with no layer, for an unknown cause. So the zero of these shifts is unsure by about that much, and those from the blank were mostly more negative than the measured ones.", "threshold_shift_of_all_cells_V": {"mean": -0.756, "standard_error": 0.068, "cells": 102, "mean_from_the_stack_with_no_layer": -0.483}, "left_out_of_the_mean_because": "the gap was under 0.2 eV", "r2SCAN": {"vacuum_step_hafnia_less_silica_eV": -0.07, "slab_gap_eV": 0.03, "highest_filled_state_shares": {"O": 0.94, "Si": 0.0, "Hf": 0.04, "Hg": 0.01, "La": 0.01}, "lowest_empty_state_shares": {"O": 0.93, "Si": 0.0, "Hf": 0.03, "Hg": 0.03, "La": 0.01}, "threshold_shift_V": -1.752, "largest_force_left_eV_per_angstrom": 0.112, "dopants": {"Hg": {"effective_coordination_number": 5.07, "oxygen_bond_angstrom": 2.73, "share_of_its_oxygens_on_Si": 1.0, "share_of_its_oxygens_on_Hf": 0.0}, "La": {"effective_coordination_number": 5.41, "oxygen_bond_angstrom": 2.44, "share_of_its_oxygens_on_Si": 0.5, "share_of_its_oxygens_on_Hf": 0.54}}, "Si_O_Si_bridges": 42, "oxygens_on_one_Si": 12, "O_O_bonds": 0}, "structure_from_the_learned_potentials": {"cell_angstrom": [10.5, 10.5, 29.0], "elements": "O O Si O O O O O O Si Si Si Si O O Si O Si O O O Si Si O O Si O O Si O O O O Si O Si Si O O Si O O O O O O O O Si O O O Si O O O O Si Si Si Si O Si Si O O O O O Si O O Hf O O Hf O Hf Hf O O O Hf Hf O O Hf O Hf O Hf O O O Hf O Hf O O O O O Hf O O O O O O O O O O O O O O O O Hf O O Hf Hf O O O Hf O O Hf Hf O O O Hf O O Hf Hf O Hf Hf Hf O O Hg Hg La O La La O O O O O O La O O La La", "tags": "1100100101001000111011101110101010011110011010010110010101100001001110102121212121212111222222121111122122221112111121111112112222112222122121221111111111111111111", "positions_angstrom": [[2.966, 2.794, 11.526], [4.476, 8.246, 9.736], [0.344, 5.976, 5.999], [9.718, 9.804, 5.188], [4.836, 5.619, 9.748], [4.152, 6.838, 7.686], [7.251, 0.693, 5.072], [0.658, 2.585, 10.276], [0.529, 8.757, 7.306], [8.413, 9.965, 10.434], [0.458, 9.596, 8.679], [3.5, 6.407, 6.259], [8.223, 2.816, 14.816], [6.832, 5.11, 6.549], [0.654, 3.058, 7.731], [5.507, 4.121, 6.418], [7.102, 10.312, 9.551], [9.325, 8.336, 12.595], [7.326, 5.028, 8.925], [6.113, 8.684, 7.692], [5.274, 3.194, 10.294], [5.754, 4.397, 9.25], [1.32, 2.76, 11.768], [4.323, 5.068, 5.802], [2.135, 6.92, 14.065], [1.549, 8.068, 11.1], [6.713, 2.658, 14.184], [5.189, 3.599, 7.926], [1.254, 2.066, 8.853], [5.562, 2.706, 5.546], [1.055, 3.99, 12.724], [8.28, 10.356, 7.275], [8.94, 0.763, 11.294], [6.818, 10.139, 7.959], [4.544, 0.043, 5.156], [2.588, 8.458, 13.848], [5.488, 1.845, 14.967], [4.717, 6.679, 12.08], [9.536, 9.402, 9.427], [5.759, 1.071, 5.709], [3.595, 9.379, 7.306], [8.183, 2.248, 16.325], [0.795, 1.359, 12.518], [9.48, 6.137, 6.929], [4.47, 0.704, 10.662], [8.721, 3.647, 7.28], [3.735, 7.748, 5.297], [1.507, 9.001, 9.758], [0.486, 8.895, 5.672], [2.884, 2.087, 9.04], [0.059, 7.713, 11.685], [1.92, 6.02, 6.477], [4.563, 8.34, 8.11], [9.785, 9.808, 13.292], [1.916, 9.595, 5.228], [8.728, 4.357, 14.757], [0.292, 7.362, 5.103], [4.203, 6.858, 10.6], [9.743, 0.844, 12.714], [8.717, 0.44, 5.804], [3.476, 9.358, 5.678], [0.119, 4.393, 5.52], [10.071, 3.192, 6.515], [3.957, 2.174, 10.341], [9.642, 1.796, 5.802], [0.574, 0.648, 8.302], [2.508, 6.782, 10.725], [2.239, 8.921, 12.282], [9.147, 1.812, 13.846], [8.234, 5.179, 7.416], [8.154, 8.79, 11.524], [5.866, 0.78, 7.305], [6.719, 5.949, 22.401], [6.93, 5.684, 20.145], [4.97, 7.062, 22.11], [3.504, 1.827, 18.424], [6.718, 4.576, 23.873], [4.872, 9.643, 19.88], [1.472, 3.285, 23.501], [6.728, 0.054, 20.31], [3.221, 4.576, 23.872], [5.137, 7.868, 18.899], [8.471, 8.535, 23.497], [9.932, 1.93, 17.81], [1.473, 9.79, 21.914], [0.265, 3.175, 16.5], [8.525, 4.379, 19.753], [10.4, 0.476, 16.379], [3.219, 5.949, 22.399], [3.22, 9.826, 23.873], [10.22, 0.702, 22.397], [10.22, 4.578, 23.874], [3.22, 2.135, 23.928], [6.72, 7.385, 23.926], [1.541, 10.016, 19.654], [1.472, 4.54, 21.917], [9.965, 7.032, 18.511], [6.946, 7.783, 16.466], [6.115, 0.493, 15.68], [8.605, 5.55, 18.105], [1.394, 1.228, 18.56], [8.468, 4.54, 21.918], [8.471, 3.285, 23.501], [2.846, 3.749, 18.312], [10.22, 2.137, 23.925], [3.219, 7.385, 23.924], [4.97, 1.814, 22.111], [10.22, 7.388, 23.925], [8.144, 8.041, 18.965], [10.027, 7.417, 16.565], [3.108, 8.64, 20.317], [8.469, 9.79, 21.913], [8.045, 2.681, 18.834], [10.151, 0.538, 20.303], [10.404, 3.408, 19.324], [3.364, 0.665, 20.189], [8.47, 7.064, 22.11], [3.028, 5.844, 20.268], [6.116, 5.235, 17.082], [6.71, 6.679, 18.292], [10.178, 5.769, 20.279], [5.296, 2.568, 18.887], [6.596, 1.671, 17.722], [6.72, 0.699, 22.401], [3.74, 6.567, 17.02], [3.245, 1.001, 16.644], [10.22, 9.828, 23.867], [1.471, 8.535, 23.497], [4.97, 9.787, 21.916], [1.472, 1.817, 22.11], [8.593, 9.833, 19.779], [1.509, 4.586, 19.641], [4.971, 4.538, 21.915], [6.721, 2.135, 23.927], [6.721, 9.826, 23.872], [4.971, 8.533, 23.5], [8.768, 7.507, 13.82], [8.47, 1.816, 22.11], [3.22, 0.699, 22.401], [4.204, 4.681, 16.499], [1.47, 7.065, 22.109], [3.069, 7.245, 18.783], [10.219, 5.95, 22.401], [4.971, 3.284, 23.499], [8.312, 0.238, 18.012], [2.06, 9.548, 14.9], [8.575, 4.815, 11.647], [4.498, 10.226, 12.442], [1.657, 1.497, 15.216], [5.235, 2.766, 16.327], [7.002, 6.076, 14.912], [4.243, 9.383, 16.311], [0.004, 8.709, 19.458], [4.249, 8.74, 13.923], [1.297, 6.075, 18.253], [2.424, 9.02, 17.999], [5.134, 0.129, 18.158], [4.195, 1.628, 14.047], [8.887, 9.358, 15.951], [4.937, 5.191, 14.694], [2.545, 4.24, 15.324], [3.312, 5.037, 13.142], [0.473, 5.275, 15.559]]}, "structure_after_r2SCAN": {"cell_angstrom": [10.5, 10.5, 29.0], "elements": "O O Si O O O O O O Si Si Si Si O O Si O Si O O O Si Si O O Si O O Si O O O O Si O Si Si O O Si O O O O O O O O Si O O O Si O O O O Si Si Si Si O Si Si O O O O O Si O O Hf O O Hf O Hf Hf O O O Hf Hf O O Hf O Hf O Hf O O O Hf O Hf O O O O O Hf O O O O O O O O O O O O O O O O Hf O O Hf Hf O O O Hf O O Hf Hf O O O Hf O O Hf Hf O Hf Hf Hf O O Hg Hg La O La La O O O O O O La O O La La", "tags": "1100100101001000111011101110101010011110011010010110010101100001001110102121212121212111222222121111122122221112111121111112112222112222122121221111111111111111111", "positions_angstrom": [[3.077, 2.663, 11.486], [4.508, 8.231, 9.732], [0.344, 5.976, 5.999], [9.718, 9.804, 5.188], [4.837, 5.571, 9.689], [4.152, 6.838, 7.686], [7.251, 0.693, 5.072], [0.74, 2.629, 10.27], [0.529, 8.757, 7.306], [8.438, 9.914, 10.408], [0.458, 9.596, 8.679], [3.5, 6.407, 6.259], [8.509, 2.708, 14.736], [6.832, 5.11, 6.549], [0.654, 3.058, 7.731], [5.507, 4.121, 6.418], [7.12, 10.292, 9.555], [9.436, 8.259, 12.491], [7.34, 5.024, 8.917], [6.113, 8.684, 7.692], [5.331, 3.157, 10.275], [5.792, 4.373, 9.236], [1.442, 2.675, 11.745], [4.323, 5.068, 5.802], [2.446, 6.725, 13.904], [1.626, 8.022, 11.017], [6.976, 2.594, 14.166], [5.189, 3.599, 7.926], [1.279, 2.063, 8.833], [5.562, 2.706, 5.546], [1.249, 3.827, 12.819], [8.28, 10.356, 7.275], [9.025, 0.698, 11.251], [6.818, 10.139, 7.959], [4.544, 0.043, 5.156], [2.887, 8.266, 13.707], [5.807, 1.685, 14.918], [4.755, 6.608, 11.991], [9.539, 9.34, 9.392], [5.759, 1.071, 5.709], [3.595, 9.379, 7.306], [8.521, 2.172, 16.254], [0.961, 1.208, 12.379], [9.48, 6.137, 6.929], [4.548, 0.63, 10.489], [8.721, 3.647, 7.28], [3.735, 7.748, 5.297], [1.544, 9.037, 9.741], [0.486, 8.895, 5.672], [2.916, 2.072, 8.98], [0.136, 7.636, 11.564], [1.92, 6.02, 6.477], [4.563, 8.34, 8.11], [9.961, 9.697, 13.187], [1.916, 9.595, 5.228], [9.048, 4.228, 14.637], [0.292, 7.362, 5.103], [4.212, 6.811, 10.526], [9.907, 0.729, 12.617], [8.717, 0.44, 5.804], [3.476, 9.358, 5.678], [0.119, 4.393, 5.52], [10.071, 3.192, 6.515], [4.03, 2.108, 10.242], [9.642, 1.796, 5.802], [0.574, 0.648, 8.302], [2.535, 6.733, 10.577], [2.372, 8.807, 12.217], [9.382, 1.686, 13.779], [8.234, 5.179, 7.416], [8.205, 8.735, 11.506], [5.866, 0.78, 7.305], [7.194, 5.834, 22.198], [7.408, 5.563, 19.962], [5.445, 6.947, 21.907], [3.994, 1.696, 18.22], [7.192, 4.461, 23.67], [5.33, 9.522, 19.679], [1.946, 3.17, 23.298], [7.184, -0.096, 20.069], [3.696, 4.461, 23.668], [5.598, 7.726, 18.765], [8.945, 8.42, 23.294], [10.344, 1.79, 17.643], [1.947, 9.676, 21.711], [0.644, 2.981, 16.281], [9.01, 4.257, 19.596], [10.763, 0.311, 16.235], [3.693, 5.834, 22.195], [3.694, 9.711, 23.67], [10.695, 0.587, 22.194], [10.694, 4.464, 23.67], [3.695, 2.02, 23.724], [7.195, 7.27, 23.722], [1.964, 9.917, 19.513], [1.946, 4.425, 21.714], [10.424, 6.878, 18.289], [7.233, 7.661, 16.292], [6.527, 0.337, 15.52], [9.044, 5.403, 17.921], [1.866, 1.104, 18.312], [8.943, 4.425, 21.715], [8.945, 3.17, 23.297], [3.347, 3.618, 18.128], [10.695, 2.022, 23.722], [3.694, 7.27, 23.72], [5.445, 1.699, 21.907], [10.695, 7.273, 23.722], [8.617, 7.926, 18.675], [10.431, 7.241, 16.35], [3.498, 8.489, 20.098], [8.943, 9.675, 21.71], [8.517, 2.529, 18.759], [10.62, 0.422, 20.055], [10.9, 3.273, 19.107], [3.799, 0.53, 19.984], [8.944, 6.95, 21.906], [3.54, 5.694, 20.054], [6.483, 5.073, 16.96], [7.149, 6.52, 18.142], [10.663, 5.633, 20.065], [5.77, 2.392, 18.896], [7.076, 1.525, 17.689], [7.194, 0.584, 22.197], [4.181, 6.485, 16.798], [3.591, 0.785, 16.481], [10.694, 9.713, 23.663], [1.946, 8.42, 23.294], [5.444, 9.672, 21.713], [1.946, 1.702, 21.907], [9.062, 9.666, 19.596], [1.96, 4.467, 19.484], [5.446, 4.423, 21.712], [7.195, 2.02, 23.723], [7.195, 9.711, 23.669], [5.445, 8.418, 23.296], [8.955, 7.402, 13.725], [8.944, 1.701, 21.906], [3.694, 0.584, 22.198], [4.554, 4.537, 16.371], [1.944, 6.95, 21.905], [3.537, 7.061, 18.588], [10.694, 5.836, 22.198], [5.446, 3.169, 23.296], [8.721, 0.111, 17.859], [2.454, 9.309, 14.852], [8.703, 4.665, 11.552], [4.73, 10.088, 12.214], [1.965, 1.299, 15.041], [5.489, 2.534, 16.336], [7.325, 5.906, 14.772], [4.739, 9.184, 16.091], [0.486, 8.573, 19.218], [4.545, 8.619, 13.68], [1.784, 5.953, 18.075], [3.048, 8.967, 17.905], [5.553, 0.036, 17.97], [4.512, 1.448, 13.998], [9.171, 9.164, 15.842], [5.301, 4.952, 14.547], [2.918, 4.101, 15.21], [3.659, 4.793, 13.03], [0.795, 5.102, 15.269]]}, "run_times": ["melt and quench of 2 cells with the learned potential PET-MAD, 64 runs (163 atoms): 2,840 to 6,545 s each on 4 vCPUs (AMD EPYC, Intel Xeon).", "r²SCAN relaxation, 112 runs (163 atoms): 130 to 1,193 s each on 16 vCPUs (AMD EPYC, Intel Xeon).", "HSE06 single point, 4 runs (163 atoms): 837 to 1,008 s each on 16 vCPUs (Intel Xeon)."]}